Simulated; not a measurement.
{"formula": "C11H8O4", "space_group": "P-1", "property": "refractive index and optical absorption", "method": {"name": "r²SCAN+rVV10 by independent particles, moved to HSE06's gap, without excitons, local fields, phonons or spin–orbit coupling", "program": "dft", "known_error": "In our tests on three crystals of molecules or rare-gas atoms the refractive index was 6 to 9% too high, partly because their relaxed cells are denser than the measured ones."}, "notes": ["Local fields, which are strong in a molecule or a molecular ion, would lower the index most along its bonds, and can halve the birefringence, though they hardly changed a carbonate's.", "The onsets rest on HSE06's gap, which is too narrow in such crystals, and leave out excitons, which lower a real edge and so take back much of that error, or reverse it. In our two tests, that gap lay 0.3 and 0.4 eV above the measured edge of absorption.", "Coordinates of k are in the reciprocal axes of the conventional cell.", "The remaining notes are on the crystal's structure and ground state.", "In a crystal of molecules, the gap in r²SCAN+rVV10 was typically 35 to 45% narrower than by G₀W₀ in our tests."], "values": {"refractive_index_at_long_wavelengths": 1.85, "electronic_permittivity": 3.42, "refractive_index_at_589_nm": 1.95, "refractive_index_at_589_nm_by_polarisation": {"at 34° from a": 1.52, "at 23° from c": 1.92, "at 51° from b": 2.32}, "birefringence_at_long_wavelengths": 0.642, "birefringence_at_589_nm": 0.805, "abbe_number": 9.7, "onset_of_direct_absorption_at_1_per_μm_eV": 3.44, "onset_above_band_gap_eV": 0.28, "onset_of_direct_absorption_at_10_per_μm_eV": 3.47, "direct_absorption_at_589_nm_per_μm": 0, "efficiency_of_an_ideal_solar_cell_0.5_μm_thick_by_direct_absorption_percent": 1.4}, "structure": {"cell": {"a": 3.776, "b": 9.553, "c": 12.932, "alpha": 110.91, "beta": 91.16, "gamma": 93.71}, "sites": [["C", "2i", 0.0055, 0.1616, 0.2601], ["C", "2i", 0.0405, 0.7816, 0.5295], ["C", "2i", 0.124, 0.8767, 0.6473], ["C", "2i", 0.2433, 0.4372, 0.6011], ["C", "2i", 0.2945, 0.661, 0.0937], ["C", "2i", 0.313, 0.0678, 0.8639], ["C", "2i", 0.3314, 0.0068, 0.6664], ["C", "2i", 0.3687, 0.7549, 0.202], ["C", "2i", 0.3943, 0.1601, 0.9732], ["C", "2i", 0.4105, 0.7042, 0.0066], ["C", "2i", 0.4294, 0.1074, 0.775], ["H", "2i", 0.0006, 0.481, 0.6397], ["H", "2i", 0.1423, 0.5546, 0.0766], ["H", "2i", 0.2714, 0.7268, 0.271], ["H", "2i", 0.2983, 0.1276, 0.0402], ["H", "2i", 0.3482, 0.6315, 0.9212], ["H", "2i", 0.364, 0.3722, 0.6446], ["H", "2i", 0.4263, 0.5289, 0.5997], ["H", "2i", 0.4211, 0.0347, 0.5965], ["O", "2i", 0.1122, 0.9374, 0.845], ["O", "2i", 0.1555, 0.8157, 0.4536], ["O", "2i", 0.1665, 0.343, 0.4863], ["O", "2i", 0.2057, 0.2662, 0.2616]], "relaxed_in": "r²SCAN+rVV10", "starting_structure": "a measured one from the Crystallography Open Database"}, "ground_state": {"method": "r²SCAN+rVV10", "program": "dft", "energy_above_hull_meV_per_atom": 243, "magnetic_order": "none"}, "notes_on_the_results": {"notes": ["Every transition is moved up by 0.65 eV, which makes the least direct gap 3.44 eV, as in HSE06. The band gap in HSE06 is 3.16 eV, and without phonons nothing is absorbed between the two.", "The transition across r²SCAN+rVV10's least direct gap, at a point near k = (−0.01, 0.22, 0.04), is weak: its Kane energy 2|p|²/m is 0.72 eV, as a mean over polarisations. The first transition at that point whose mean Kane energy is 1 eV or more lies 0.10 eV higher. But absorption is strong just above that gap, so the transition across the least direct gap doesn't describe the edge.", "Some polarisation reaches 1 per μm at 3.44 eV, and at 3.57 eV all of them do, a spread of 0.13 eV. The first polarisation lies at 53° from a and the last at 31° from b, 89° apart.", "Up to 10 eV, the mean ε₂, smoothed by 0.1 eV, has peaks of 5.9 at 3.6 eV, 1.7 at 4.5 eV, 3.8 at 5.4 eV and 1.2 at 7.8 eV.", "Sunlight (AM1.5G) offers 1.2 mA/cm² above the band gap of 3.16 eV, of which a film 500 nm thick on a mirror, with no reflection at its front, absorbs 0.5 by direct transitions. With only the radiative loss of a perfect absorber with that gap, a film's efficiency would be 1.4%.", "The remaining notes are on the crystal's structure and ground state.", "Its volume ends 6% smaller than in the measured structure from which it began. The calculation leaves out thermal and zero-point expansion."]}, "run_times": {"this_property": ["HSE06 single point with band energies (46 atoms, 30 k-points, bands at 9 k-points): 18 s on 32 vCPUs (AMD EPYC).", "r²SCAN+rVV10 single point with independent-particle optics (46 atoms, 48 k-points, 184 bands, k·p interpolation between the k-points): 67 s on 16 vCPUs (Intel Xeon).", "r²SCAN+rVV10 single point with independent-particle optics (46 atoms, 48 k-points, 1 k-point for the optics, 64 empty bands): 17 s on 16 vCPUs (AMD EPYC).", "Together these used 32 vCPU-minutes."]}}